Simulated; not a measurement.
{"formula": "Nb4GaB2P", "space_group": "P-6m2", "property": "Bader charges", "method": {"name": "r²SCAN, with Bader's analysis of the density", "program": "our DFT code", "known_error": "In our tests on over 100 crystals, our DFT code's and VASP's mean charges of an element differed by 0.01 e in the median, and by about 0.3 e at most, in perchlorates, where our DFT code's match a calculation with all the electrons."}, "notes": ["Sites are numbered by element in the order of the structure's list, and are given only where an element's atoms differ by 0.05 e or more.", "A Bader charge is not an oxidation state: in a salt it's usually smaller, and in an alloy it also counts how the atoms share the space.", "Our own script averages the atoms' charges, and gives any maximum of the density on a bond between two like atoms of a non-metal or metalloid to those atoms.", "Electrons between the atoms, as in an electride, count as an atom's unless the density has a maximum there."], "structure": {"cell": {"a": 3.289, "c": 12.527}, "sites": [["Nb", "2g", 0, 0, 0.3647], ["Nb", "2h", "1/3", "2/3", 0.1662], ["Ga", "1a", 0, 0, 0], ["B", "2i", "2/3", "1/3", 0.2619], ["P", "1d", "1/3", "2/3", 0.5]], "relaxed_in": "r²SCAN", "starting_structure": "a calculated one from the Open Quantum Materials Database"}, "values": {"mean_charges_e": {"Nb": 1.28, "Ga": -0.67, "B": -1.61, "P": -1.23}, "charges_of_unlike_sites_e": {"Nb1": 1.4, "Nb2": 1.16}, "mean_basin_volumes_Å3": {"Nb": 13.5, "Ga": 20.3, "B": 12.5, "P": 18.0}}, "ground_state": {"method": "r²SCAN", "program": "our DFT code", "energy_above_hull_meV_per_atom": 73, "magnetic_order": "none"}, "run_times": {"this_property": ["Our DFT code, r²SCAN single point with Bader charges (8 atoms, 900 k-points): 34 s on 4 vCPUs (AMD EPYC)."]}}